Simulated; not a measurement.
{"material": "amorphous Ge₂₆In₁₉Se₅₅", "family": "selector and phase-change alloys", "design": {"base": "Se", "second": "Ge", "second_percent": 26, "third": "In", "third_percent": 19, "fourth": null, "fourth_percent": 0}, "nominal_atomic_percent": {"Ge": 26.0, "In": 19.0, "Se": 55.0}, "method": "One cell of this glass, which learned potentials quenched from the melt and DFT then relaxed. One cell's values scatter about the glass's. The melts were cooled under a load, which was chosen to bring six trial glasses near their measured densities. So fast a quench leaves more disorder than a real glass has, and the composition may really crystallise or unmix. VASP then calculated the cells in r²SCAN+rVV10 at one k-point, without spin. A cell counts as relaxed if no force is over 0.15 eV/Å. A learned potential proposes how the ions follow a strain or a field, and directions in which it slides are pinned. That can leave one cell's modulus a fifth too high. The moduli are Voigt's averages, an upper bound. Neighbours are counted within 0.4 Å of the sum of their covalent radii but not across four-membered rings, and their means are over the atoms. The mean bond length averages each kind of bond's median. The formation energy is from the elements' crystals and molecules, whose runs had their own cutoff and k-meshes, with no correction. The electrons' responses are plain r²SCAN's. The spectrum is of independent electrons on a finer mesh, with the empty bands raised by HSE06's shift. Tauc's line is fitted where α is 100,000 to 400,000 per cm. The index is at 1550 nm, from that spectrum alone. The index leaves out the defects' absorption, below the Tauc gap or under 0.25 eV in r²SCAN. A nearly gapless cell's index can be a fifth from the others'.", "check_against_measurements": {"summary": "Against measurements on chalcogenide films and glasses, this method's mean error, and its root-mean-square error in a change, were: density 3% low and 4% (32 cases, and 1 with no value); Young's modulus 14% low and 20% (32 cases); index 7% high and 11% (18 cases); dielectric constant κ 4% high and 24% (8 cases, and 2 with no value); Tauc gap 22% low and 29% (27 cases). Over amorphous materials of all sorts, they were 1% high and 2% for 50 bond lengths, and 1% high and 13% for 53 coordination numbers. Between like materials the Tauc gap did no better than predicting no change. There were too few cases to judge dielectric constant κ. No formation energy or thermal conductivity was compared.", "properties": {"density": {"bar": "met", "least_change_taken_as_resolved": "10%"}, "Young's modulus": {"bar": "missed, with an error in a change of 20%, against a bar of 13% and 44% for predicting no change", "least_change_taken_as_resolved": "22%"}, "refractive index": {"bar": "missed, with an error in a change of 11%, against a bar of 3.5% and 22% for predicting no change", "least_change_taken_as_resolved": "13%"}, "mean bond length": {"bar": "missed, with an error in a change of 2.7% among films, against a bar of 2% and 22% for predicting no change", "least_change_taken_as_resolved": "4%"}, "mean coordination number": {"bar": "missed, with an error in a change of 13% (15% among films), against a bar of 10% and 69% for predicting no change", "least_change_taken_as_resolved": "17%"}}, "failed": {"Tauc gap, between like materials": "an error in a change of 29%, against a bar of 9% and 24% for predicting no change"}}, "atoms_in_the_cell": {"Ge": 25, "In": 18, "Se": 53}, "density_g_per_cm3": 4.969, "youngs_modulus_gpa": 25.011, "mean_coordination": 3.292, "mean_bond_length_angstrom": 2.587, "formation_energy_ev_per_atom": -0.339, "static_dielectric_constant": 16.766, "refractive_index": 2.968, "tauc_gap_ev": 1.186, "bulk_modulus_gpa": 20.001, "shear_modulus_gpa": 9.682, "electronic_dielectric_constant": 8.251, "hse06_gap_between_levels_at_gamma_ev": 1.36, "failures": [], "structure_from_the_learned_potential": {"cubic_cell_side_angstrom": 13.804, "positions_angstrom": {"Ge": [[7.417, 7.667, 12.695], [2.597, 2.814, 3.678], [0.928, 11.422, 2.703], [2.664, 12.734, 1.389], [4.825, 1.673, 3.054], [5.279, 4.325, 9.77], [3.535, 9.584, 12.026], [13.199, 5.807, 1.535], [9.298, 11.0, 9.408], [3.092, 11.968, 12.844], [5.002, 7.565, 12.26], [10.495, 13.214, 5.852], [12.575, 5.632, 3.903], [8.593, 9.816, 13.15], [13.633, 6.253, 6.759], [6.631, 12.918, 5.918], [3.75, 7.72, 1.712], [5.962, 4.954, 4.154], [11.575, 0.775, 8.816], [11.182, 0.778, 11.282], [9.13, 13.095, 13.143], [12.801, 12.847, 3.238], [13.796, 0.911, 13.211], [8.098, 1.101, 0.797], [7.926, 5.844, 5.74]], "In": [[5.89, 4.665, 1.493], [11.045, 4.207, 13.381], [9.227, 11.637, 2.758], [0.978, 11.364, 9.821], [13.002, 3.982, 9.983], [7.292, 7.99, 9.072], [10.822, 7.884, 10.544], [4.859, 2.484, 6.686], [11.205, 1.972, 2.564], [0.719, 7.768, 9.964], [11.66, 3.393, 6.485], [8.07, 9.411, 5.746], [7.152, 8.437, 2.507], [2.598, 1.238, 10.308], [1.145, 7.82, 1.262], [3.281, 12.547, 5.124], [4.633, 12.08, 9.161], [7.705, 2.074, 9.498]], "Se": [[3.807, 4.515, 5.187], [12.815, 6.292, 11.376], [6.578, 2.244, 4.607], [9.799, 8.686, 8.239], [6.825, 4.152, 7.981], [1.789, 10.518, 4.666], [4.957, 7.401, 3.733], [11.327, 11.265, 4.38], [13.011, 9.678, 9.131], [4.733, 6.642, 9.971], [2.102, 13.253, 8.472], [9.065, 7.535, 4.238], [2.607, 1.206, 5.638], [6.026, 0.435, 8.139], [11.713, 5.561, 8.023], [5.096, 9.466, 0.85], [3.343, 3.3, 8.802], [7.836, 6.367, 0.82], [13.412, 9.863, 1.564], [1.089, 2.86, 11.643], [7.155, 11.676, 13.435], [12.774, 7.71, 5.106], [1.472, 8.466, 12.428], [4.936, 11.21, 6.638], [0.748, 12.24, 12.294], [12.766, 1.067, 4.503], [4.653, 12.981, 2.792], [8.514, 6.459, 10.951], [6.337, 3.187, 11.498], [11.974, 12.545, 7.721], [6.962, 10.787, 3.788], [10.541, 10.169, 11.844], [9.208, 3.2, 1.188], [6.322, 7.654, 6.695], [8.867, 13.793, 10.749], [9.736, 1.85, 7.591], [2.001, 1.118, 0.915], [9.657, 9.46, 1.428], [4.453, 13.523, 11.56], [10.627, 3.234, 11.016], [5.765, 2.003, 0.812], [4.01, 5.877, 13.753], [13.161, 3.403, 0.979], [10.581, 4.26, 4.252], [13.45, 2.164, 8.076], [11.885, 13.509, 1.172], [8.563, 11.707, 6.912], [8.723, 0.351, 3.027], [3.176, 9.816, 9.634], [11.117, 6.537, 0.666], [6.832, 10.349, 10.107], [0.322, 4.4, 5.299], [1.79, 6.546, 7.978]]}}, "structure_relaxed_by_dft": {"cubic_cell_side_angstrom": 13.918, "positions_angstrom": {"Ge": [[7.202, 7.701, 12.716], [2.777, 2.862, 3.695], [0.9, 11.602, 2.637], [2.699, 12.883, 1.335], [4.966, 1.643, 3.123], [5.378, 4.421, 9.763], [3.794, 9.683, 12.067], [13.23, 6.026, 1.551], [9.474, 10.971, 9.496], [3.183, 12.049, 12.922], [4.722, 7.347, 12.414], [10.52, 13.311, 5.778], [12.722, 5.794, 3.979], [8.514, 9.802, 13.199], [13.709, 6.36, 6.913], [6.774, 12.945, 5.976], [3.677, 7.469, 1.894], [6.052, 5.086, 4.229], [11.717, 0.78, 8.739], [11.385, 0.713, 11.241], [9.171, 13.143, 13.225], [12.845, 13.019, 3.137], [0.067, 0.892, 13.286], [8.232, 1.059, 0.817], [8.044, 5.878, 5.812]], "In": [[5.891, 4.615, 1.618], [11.169, 4.248, 13.465], [9.093, 11.648, 2.678], [1.009, 11.577, 9.913], [13.18, 4.077, 10.056], [7.41, 7.995, 9.204], [10.8, 7.868, 10.758], [4.978, 2.413, 6.735], [11.543, 2.232, 2.518], [0.638, 8.002, 10.183], [11.803, 3.447, 6.534], [8.097, 9.41, 5.714], [7.161, 8.372, 2.467], [2.656, 1.392, 10.478], [1.166, 8.008, 1.27], [3.363, 12.629, 5.095], [4.53, 12.387, 9.162], [7.845, 2.134, 9.568]], "Se": [[3.94, 4.516, 5.293], [12.905, 6.399, 11.514], [6.709, 2.122, 4.694], [9.965, 8.663, 8.377], [6.948, 4.172, 7.994], [1.711, 10.712, 4.638], [4.984, 7.424, 3.905], [11.34, 11.424, 4.239], [13.078, 9.939, 9.297], [4.858, 6.723, 9.886], [2.054, 13.562, 8.584], [9.125, 7.529, 4.205], [2.723, 1.19, 5.653], [6.217, 0.395, 8.208], [11.782, 5.586, 8.129], [4.975, 9.193, 0.853], [3.45, 3.316, 8.831], [7.737, 6.325, 0.743], [13.459, 10.016, 1.54], [1.131, 3.065, 11.744], [7.171, 11.763, 13.573], [12.799, 7.82, 5.266], [1.575, 8.744, 12.563], [4.961, 11.329, 6.712], [0.81, 12.39, 12.442], [12.824, 1.076, 4.496], [4.704, 13.081, 2.77], [8.567, 6.44, 11.119], [6.374, 3.226, 11.516], [12.202, 12.752, 7.509], [6.879, 10.738, 3.792], [10.55, 10.189, 11.999], [9.375, 3.163, 1.207], [6.447, 7.674, 6.796], [9.019, 0.03, 10.825], [9.853, 1.87, 7.592], [1.967, 1.172, 1.013], [9.585, 9.457, 1.392], [4.485, 13.699, 11.648], [10.826, 3.195, 11.097], [5.898, 1.997, 0.87], [3.519, 5.314, 0.825], [13.378, 3.64, 0.982], [10.755, 4.355, 4.297], [13.591, 2.247, 8.112], [11.998, 13.827, 1.071], [8.737, 11.659, 6.909], [8.741, 0.251, 3.004], [3.217, 10.081, 9.687], [11.046, 6.538, 0.75], [7.023, 10.415, 10.111], [0.38, 4.577, 5.372], [1.707, 6.672, 8.203]]}}, "run_times": ["melt and quench on a learned NEP in LAMMPS, and an anneal on PET-MAD-S 1.6, 6 runs (96 to 104 atoms): 1,076 to 1,614 s each on 4 vCPUs (AMD EPYC).", "r²SCAN+rVV10 relaxation in VASP, 6 runs (96 to 104 atoms): 539 to 1,542 s each on 16 vCPUs (AMD EPYC).", "r²SCAN response to a field in VASP, 4 runs (96 to 104 atoms): 1,726 to 3,293 s each on 16 vCPUs (AMD EPYC, Intel Xeon).", "r²SCAN+rVV10 force constants in VASP, 4 runs (96 to 104 atoms): 478 to 898 s each on 16 vCPUs (AMD EPYC, Intel Xeon).", "r²SCAN+rVV10 elastic constants in VASP, 6 runs (96 to 104 atoms): 690 to 1,358 s each on 16 vCPUs (AMD EPYC, Intel Xeon).", "HSE06 levels in VASP, 4 runs (96 to 104 atoms): 126 to 795 s each on 16 vCPUs (AMD EPYC, Intel Xeon).", "r²SCAN optical spectrum in VASP, 4 runs (96 to 104 atoms): 438 to 585 s each on 16 vCPUs (AMD EPYC, Intel Xeon)."]}